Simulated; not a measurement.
{"formula": "ZnTeO4", "space_group": "C2/c", "property": "refractive index and optical absorption", "method": {"name": "r²SCAN by independent particles, moved to HSE06's gap, without excitons, local fields, phonons or spin–orbit coupling", "program": "dft", "known_error": "In our tests on 54 crystals with direct gaps over 1.2 eV, it missed the refractive index measured below the gap by 3% on average, while Abbe numbers were about a quarter too high, and absorption near the edge was often only half the measured."}, "notes": ["If p, d or f levels of Te form a band edge, spin–orbit coupling mixes them, which can brighten a weak or forbidden transition, though not one that parity forbids, and can shrink the spread between polarisations.", "The onsets share the error of HSE06's gap. In our tests on 31 oxides and halides of Zn, Cd, Ga, In, Ge, Sn or Sb, HSE06's gap was nearly always narrower than the measured one, by 0.55 eV on average.", "The remaining notes are on the crystal's structure and ground state.", "The gap of an oxide of Zn, Cd, In or tetravalent Sn in r²SCAN is often half the real one."], "values": {"refractive_index_at_long_wavelengths": 1.85, "electronic_permittivity": 3.43, "refractive_index_at_589_nm": 1.89, "refractive_index_at_589_nm_by_polarisation": {"nearly perpendicular to the bc plane": 1.84, "along b": 1.88, "at 9° from c": 1.94}, "birefringence_at_long_wavelengths": 0.089, "birefringence_at_589_nm": 0.1, "abbe_number": 31, "onset_of_direct_absorption_at_1_per_μm_eV": 3.65, "onset_above_band_gap_eV": 0.19, "onset_of_direct_absorption_at_10_per_μm_eV": 4.77, "direct_absorption_at_589_nm_per_μm": 0, "efficiency_of_an_ideal_solar_cell_0.5_μm_thick_by_direct_absorption_percent": 0.8}, "structure": {"cell": {"a": 6.039, "b": 11.619, "c": 5.019, "beta": 115.07}, "sites": [["Zn", "4e", 0, 0.2476, 0.25], ["Te", "4e", 0, 0.9275, 0.25], ["O", "8f", 0.182, 0.1874, 0.669], ["O", "8f", 0.1953, 0.0515, 0.1674]], "relaxed_in": "r²SCAN", "starting_structure": "a calculated one from the Alexandria database"}, "ground_state": {"method": "r²SCAN", "program": "dft", "energy_above_hull_meV_per_atom": 86, "magnetic_order": "none"}, "notes_on_the_results": {"notes": ["Every transition is moved up by 1.23 eV, which makes the least direct gap 3.50 eV, as in HSE06. The band gap in HSE06 is 3.46 eV, and without phonons nothing is absorbed between the two.", "The transition across r²SCAN's least direct gap, at Γ, is weak: its Kane energy 2|p|²/m is 0.70 eV, as a mean over polarisations. The first transition at that point whose mean Kane energy is 1 eV or more lies 0.51 eV higher.", "Some polarisation reaches 1 per μm at 3.51 eV, and at 4.48 eV all of them do, a spread of 0.97 eV. The first polarisation lies at 21° from c and the last at 44° from a, 88° apart.", "Up to 10 eV, the mean ε₂, smoothed by 0.1 eV, has a peak of 1.8 at 6.3 eV.", "The remaining notes are on the crystal's structure and ground state.", "The crystal lies 86 meV per atom above another structure of this formula, one built by analogy with a form of CuTeO₄, in space group Pbcn."]}, "run_times": {"this_property": ["HSE06 single point with band energies (12 atoms, 63 k-points, bands at 7 k-points): 20 s on 16 vCPUs (Intel Xeon).", "r²SCAN single point with independent-particle optics (12 atoms, 105 k-points, 88 bands, k·p interpolation between the k-points): 59 s on 4 vCPUs (AMD EPYC).", "r²SCAN single point with independent-particle optics (12 atoms, 105 k-points, 1 k-point for the optics, 18 empty bands): 16 s on 4 vCPUs (AMD EPYC).", "Together these used 10 vCPU-minutes."]}}